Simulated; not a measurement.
{"formula": "C10H10O6", "space_group": "P-1", "property": "dielectric response", "method": {"name": "r²SCAN perturbation theory for the field, and r²SCAN+rVV10 finite displacements for the vibrations, at 0 K", "program": "dft"}, "notes": ["Any group that turns in the real crystal, and would add to the static permittivity, is held here in one orientation.", "The indices and the reflectance, at normal incidence, hold well below the gap and above the vibrations, and the polarisability is by Clausius and Mossotti's relation. A single permittivity is a mean over directions, and the single index and the reflectance follow from the mean electronic permittivity. The principal indices are listed lowest first, and the birefringence is their spread.", "Tensors have x along a and y in the plane of a and b, and a Born tensor is that of the atom at its site's listed position, with a row for each direction of the field. An element's sites are numbered in the structure's order.", "The listed frequencies are harmonic, at Γ and transverse, with each degenerate set given once. Stability away from Γ wasn't calculated.", "The remaining notes are on the crystal's structure and ground state.", "In a crystal of molecules, the gap in r²SCAN+rVV10 was typically 35 to 45% narrower than by G₀W₀ in our tests."], "caution": "Some of these results are doubtful; see the notes after them.", "structure": {"cell": {"a": 6.318, "b": 6.768, "c": 6.662, "alpha": 103.05, "beta": 115.58, "gamma": 107.34}, "sites": [["C", "2i", 0.0269, 0.2081, 0.1295], ["C", "2i", 0.0692, 0.2988, 0.6593], ["C", "2i", 0.1485, 0.5377, 0.8145], ["C", "2i", 0.2169, 0.9558, 0.0752], ["C", "2i", 0.2429, 0.1628, 0.2045], ["H", "2i", 0.2176, 0.0919, 0.6262], ["H", "2i", 0.2329, 0.5557, 1.0039], ["H", "2i", 0.304, 0.6539, 0.8054], ["H", "2i", 0.3882, 0.9259, 0.139], ["H", "2i", 0.4318, 0.2889, 0.3655], ["O", "2i", 0.0718, 0.4183, 0.2665], ["O", "2i", 0.158, 0.8396, 0.5015], ["O", "2i", 0.2728, 0.2574, 0.7211]], "relaxed_in": "r²SCAN+rVV10", "starting_structure": "a measured one from the Crystallography Open Database"}, "values": {"static_permittivity": 3.41, "electronic_permittivity": 2.74, "ionic_permittivity": 0.67, "refractive_index": 1.66, "principal_refractive_indices": [1.476, 1.654, 1.819], "birefringence": 0.343, "reflectance_below_the_gap": 0.061, "electronic_polarisability_Å3_per_formula_unit": 19.6, "static_permittivity_tensor": [[3.33, -0.67, -0.22], [-0.67, 3.83, 0.45], [-0.22, 0.45, 3.06]], "electronic_permittivity_tensor": [[2.8, -0.39, 0.02], [-0.39, 2.8, 0.39], [0.02, 0.39, 2.62]], "born_charges_e": [{"site": "C1", "mean": 0.72, "tensor": [[0.46, -0.82, -0.65], [-0.61, 1.2, 0.85], [-0.46, 0.67, 0.5]]}, {"site": "C2", "mean": 1.58, "tensor": [[1.77, -0.41, 0.35], [-0.39, 1.47, 0.61], [0.44, 0.53, 1.5]]}, {"site": "C3", "mean": 0.44, "tensor": [[1.05, -0.22, 0.31], [-0.68, 0.31, -0.59], [-0.16, -0.16, -0.03]]}, {"site": "C4", "mean": -0.15, "tensor": [[-0.09, 0.09, 0.25], [-0.15, -0.24, -0.16], [-0.04, 0.06, -0.14]]}, {"site": "C5", "mean": -0.14, "tensor": [[-0.16, -0.07, 0.01], [0.15, -0.22, 0.14], [0.25, -0.06, -0.04]]}, {"site": "H1", "mean": 0.84, "tensor": [[0.47, -0.38, -0.25], [-0.36, 1.35, 0.52], [-0.24, 0.48, 0.7]]}, {"site": "H2", "mean": 0.06, "tensor": [[0.05, 0.06, -0.05], [0.14, 0.09, 0.11], [0.13, 0, 0.04]]}, {"site": "H3", "mean": 0.06, "tensor": [[0, -0.05, 0], [0.14, 0.02, 0.07], [0.09, -0.03, 0.16]]}, {"site": "H4", "mean": 0.13, "tensor": [[0.07, 0.1, -0.02], [0.09, 0.14, 0.01], [0.01, 0.01, 0.19]]}, {"site": "H5", "mean": 0.14, "tensor": [[0.18, 0.03, -0.03], [0.02, 0.13, -0.07], [0, -0.05, 0.11]]}, {"site": "O1", "mean": -1.25, "tensor": [[-1.33, 0.95, 0.39], [0.92, -1.57, -0.57], [0.36, -0.54, -0.84]]}, {"site": "O2", "mean": -1.23, "tensor": [[-0.99, 0.04, -0.32], [0.08, -1.35, -0.58], [-0.23, -0.62, -1.35]]}, {"site": "O3", "mean": -1.21, "tensor": [[-1.48, 0.7, 0], [0.66, -1.33, -0.35], [-0.14, -0.28, -0.82]]}], "infrared_active_frequencies_cm-1": [115, 151, 158, 201, 232, 318, 381, 437, 536, 538, 589, 696, 814, 834, 951, 969, 994, 1020, 1030, 1101, 1135, 1226, 1269, 1303, 1360, 1422, 1440, 1450, 1488, 1525, 1733, 2825, 3009, 3052, 3167, 3227], "permittivity_that_each_adds": [0.04, 0.03, 0.05, 0.01, 0.1, 0.06, 0.03, 0.0, 0.01, 0.01, 0.0, 0.01, 0.03, 0.02, 0.0, 0.01, 0.03, 0.0, 0.0, 0.03, 0.0, 0.06, 0.0, 0.02, 0.01, 0.0, 0.01, 0.0, 0.0, 0.01, 0.03, 0.06, 0.0, 0.0, 0.0, 0.0], "other_optical_frequencies_cm-1": [73, 125, 130, 133, 161, 202, 226, 286, 369, 395, 537, 566, 602, 652, 694, 727, 822, 869, 947, 953, 965, 1024, 1096, 1190, 1259, 1270, 1287, 1327, 1413, 1452, 1542, 1611, 1642, 1667, 2728, 3010, 3053, 3168, 3229], "highest_polar_longitudinal_frequency_cm-1": 3227}, "ground_state": {"method": "r²SCAN+rVV10", "program": "dft", "energy_above_hull_meV_per_atom": 212, "magnetic_order": "none"}, "notes_on_the_results": {"notes": ["Of the 0.67 that the ions add to the mean permittivity, 0.10 comes from the vibration at 232 cm⁻¹ (kinetic energy 49% O, 28% H and 23% C), 0.06 from that at 1226 cm⁻¹ (55% C, 24% H and 22% O) and 0.06 from that at 2825 cm⁻¹ (93% H). The polar vibrations' mean frequency, weighted by what each adds and taken over inverse squares, is 267 cm⁻¹.", "The lowest optical vibration's kinetic energy is 67% O and 25% C, and the highest one's 92% H.", "A proton lies in a short hydrogen bond, which harmonic vibrations describe poorly.", "The structure's symmetry forbids piezoelectricity.", "The remaining notes are on the crystal's structure and ground state.", "Its volume ends 8% smaller than in the measured structure from which it began. The calculation leaves out thermal and zero-point expansion."], "on_the_method": {"known_error": "In our tests against measurements, in r²SCAN, electronic permittivities of main-group and closed-shell compounds were typically 4% too high (65 crystals), and static ones under 20 were 4% off (85, mostly measured at room temperature), but no tested crystal was molecular or hydrogen-bonded."}}, "run_times": {"this_property": ["r²SCAN+rVV10 finite-difference Γ-point phonons with their ground state (26 atoms, 4×4×4 k-mesh): 5.3 min on 16 vCPUs (Intel Xeon).", "r²SCAN DFPT permittivity and Born charges with their ground state (26 atoms, 4×4×4 k-mesh, further k-points of its own for the field's response): 17 s on 16 vCPUs (Intel Xeon).", "Together these used 89 vCPU-minutes."]}}